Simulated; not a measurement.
{"formula": "KYbSiS4", "space_group": "P2_1", "property": "relaxed structure and ground state", "method": {"name": "PBE", "program": "VASP 6.6.1", "in_general": "The crystal is relaxed with density functional theory in VASP, a plane-wave PAW code, using PBE, a GGA functional, with spin. DFT starts from a learned potential's guess (PET-MAD or PET-OMat) where that lies near the starting structure, and from the starting structure too where the guess goes far. A few collinear magnetic orders are tried wherever a moment survives, and the relaxation keeps the starting symmetry unless such an order lowers it. All this is at 0 K, for perfectly ordered crystals, without zero-point energy, spin–orbit coupling, a Hubbard U or long-range dispersion forces. VASP gives the energies, forces and stresses, and our own optimiser moves the atoms and the cell, with the stress corrected for the finite cutoff.", "caveats": ["The ground state's runs didn't search the filling of the open d or f shell, so a state of lower energy, perhaps with a gap, may have been missed."]}, "notes": ["Yb's 4f electrons are in the valence. Functionals often place such levels poorly, and we haven't tested PBE on them."], "caution": "Some of these results are doubtful; see the notes after them.", "values": {"volume_Å3_per_atom": 25.51, "density_g_per_cm3": 3.43, "formation_energy_eV_per_atom": -1.259, "band_gap_eV": 0.0, "magnetic_order": "ferromagnetic", "net_spin_moment_μB_per_formula_unit": 0.99, "largest_atomic_spin_moment_μB": 0.57}, "structure": {"cell": {"a": 6.483, "b": 6.636, "c": 8.69, "beta": 107.2}, "sites": [["K", "2a", 0.2303, 0, 0.4345], ["Yb", "2a", 0.2673, 0.9685, 0.9472], ["Si", "2a", 0.2771, 0.5178, 0.1732], ["S", "2a", 0.0743, 0.5773, 0.9355], ["S", "2a", 0.0804, 0.5186, 0.3286], ["S", "2a", 0.48, 0.2465, 0.7796], ["S", "2a", 0.4687, 0.2502, 0.1969]], "relaxed_in": "PBE", "starting_structure": "a measured one from the Crystallography Open Database", "before_relaxation": {"space_group": "P2_1", "cell": {"a": 6.316, "b": 6.557, "c": 8.571, "beta": 108.09}, "sites": [["K", "2a", 0.2301, 0, 0.4358], ["Yb", "2a", 0.2693, 0.9786, 0.9505], ["Si", "2a", 0.2821, 0.5157, 0.174], ["S", "2a", 0.0746, 0.5715, 0.931], ["S", "2a", 0.0833, 0.5148, 0.3298], ["S", "2a", 0.4751, 0.2507, 0.7815], ["S", "2a", 0.4825, 0.2515, 0.2002]]}}, "measured": ["Measured at 298 K: a = 6.316 Å, b = 6.557 Å, c = 8.571 Å and β = 108.09° (Zeitschrift für Kristallographie - New Crystal Structures 220, 293, 2005; COD 8102900). The relaxed volume is 5.8% larger. In the measured cell, the relaxed fractional coordinates put every atom within 0.09 Å of its measured place."], "notes_on_the_results": {"notes": ["Relaxed KYbSiS₄: space group P2_1, 14 atoms in the primitive cell, 25.51 Å³ per atom, 3.43 g/cm³", "Neighbours: K has 8 S at 3.28 to 3.62 Å [1 more S at 4.33 Å]. Yb has 7 S at 2.78 to 2.93 Å. Si has 4 S (1 at 2.11, 1 at 2.13 and 2 at 2.14 Å) [SiS₄ tetrahedron, angles 101 to 115°]. S1 has 1 Si at 2.13 Å, 2 Yb at 2.79 and 2.87 Å and 1 K at 3.28 Å. S2 has 1 Si at 2.11 Å, 1 Yb at 2.78 Å and 3 K (1 at 3.28, 1 at 3.39 and 1 at 3.62 Å). S3 and S4 have 1 Si at 2.14 Å, 2 Yb at 2.80 to 2.93 Å and 2 K at 3.36 to 3.62 Å. The shortest Yb–Si distance is 3.39 Å and K–Si 3.92 Å.", "DFT ends in this structure both from the starting structure and from a learned potential's guess.", "Formation energy: −1.259 eV per atom, from bcc K (space group Im-3m), fcc Yb (space group Fm-3m), Si (space group Fd-3m) and orthorhombic S₈ (space group Fddd).", "Magnetism: undecided, since the lowest states are too close to rank with confidence. One has opposed spins and no net moment, and the results here are for another, which is ferromagnetic, with a net moment of 0.99 μB per formula unit (μ₀M = 0.065 T). The moments within atomic spheres, whose radii are about 0.4 of each atom's shortest bond and so grow with it, are Yb 0.57, S1 0.06, S2 0.04, S3 0.06, S4 0.07 μB.", "This is the lowest state found from 11 collinear starts. On the structure relaxed from parallel spins, rougher runs with fewer k-points give the states these energies in meV per Yb, by the share of Yb–Yb pairs that are opposed: none at 4.40 Å, none at 5.07 Å, none at 6.48 Å and all at 8.22 Å, 0.0; parallel, 0; half at 4.40 Å, half at 5.07 Å, none at 6.48 Å and half at 8.22 Å, +0.3; none at 4.40 Å, all at 5.07 Å, all at 6.48 Å and none at 8.22 Å, +0.4; all at 4.40 Å, all at 5.07 Å, none at 6.48 Å and none at 8.22 Å, +1.7. The list leaves out further states, from +1.1 up.", "Band gap (PBE): none, so it is a metal. The density of states at the Fermi level, averaged over about 0.1 eV, is 0.73 per eV per atom. Its spin polarisation is 84%, in favour of the minority spin. It is on the verge of being a half-metal, and isn't counted as one: the majority spin has a gap of 3.32 eV, with the Fermi level within 0.05 eV of its lower edge."]}, "run_times": {"this_calculation": ["VASP, PBE single point, 11 runs (14 atoms): from 95 s (72 k-points, light settings) to 10 min (144 k-points, spin-polarised) on 16 vCPUs, summing to 44 min.", "VASP, PBE single point, 9 runs (28 atoms, spin-polarised): from 6.5 min (36 k-points, light settings) to 29 min (72 k-points) on 32 vCPUs, summing to 97 min.", "The learned potential PET-OMat, finite-difference Hessian to precondition DFT's relaxation, 5 runs: from 9 s to 14 s (both of those: 14 atoms) on 4 vCPUs (Intel Xeon), summing to 54 s.", "VASP, PBE relaxation, 4 runs (14 atoms, spin-polarised): from 9.9 min (24 k-points, 5 steps) to 78 min (60 k-points, 13 steps) on 16 vCPUs, summing to 2.1 h.", "VASP, PBE relaxation (28 atoms, 36 k-points, spin-polarised, 5 steps): 52 min on 32 vCPUs (AMD EPYC).", "VASP, PBE single point with band energies (14 atoms, 144 k-points, bands at 200 k-points, spin-polarised): 18 min on 16 vCPUs (Intel Xeon).", "Together these used 131 vCPU-hours."]}}